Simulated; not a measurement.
{"material": "amorphous SiO₂/largely crystalline HfO₂ with an oxide layer of Eu", "family": "dipole layers between amorphous silica and largely crystalline hafnia", "design": {"dopant": "Eu", "codopant": null, "share": 50}, "added_cations_1e14_per_cm2": {"Eu": 7.26}, "method": "Learned potentials made this structure. NEP89 quenched the two films, and PET-MAD relaxed them, and then, with every mass set to 25 u, melted the middle of the stack at 5000 K, held it at 3200 K for 4.5 ps, cooled it to 1400 K in 9 ps and then to 100 K, and relaxed it. r²SCAN in VASP at 420 eV (PAW, Γ point, dipole correction) then relaxed it for up to 12 steps, towards 0.12 eV/Å. Atoms tagged 0 stayed where the potentials put them, and those tagged 2 moved as one body. A threshold shift is the vacuum step of a blank, which is the same stack with a layer of HfO₂, less this stack's. The learned potential is poor for open 4f shells, so it melted Y in place of Eu, and only the DFT relaxation tells the two apart. There Eu is trivalent, with its 4f electrons held in the core, so their levels are left out of the gap. Our DFT code has no PAW file of Eu, Gd or Yb with 4f in the core, so VASP calculated these cells. The undoped ones are our DFT code's.", "check_against_measurements": "This method missed its check: for six elements, differences between mean shifts were 0.32 V off, where 0.25 was allowed and predicting no change gives 0.44. That supports a large change's direction, and not its size. The other quantities are unchecked. No measured shift was compared for Eu.", "limits": "There is no silicon channel, gate metal or fixed charge, and the layer was put at the interface by hand. The potentials have no explicit long-range electrostatics. PET-MAD's energies favour large dipoles more than r²SCAN's do, so it probably exaggerates differences between layers. The slab's free faces can set its gap. The melt's height is fixed by an assumed volume for each oxide, which the added thickness mostly repeats.", "note": "This is one small glass. Its step scatters from glass to glass by 0.6 to 1.2 V, depending on the layer, so only the mean of many is a prediction. A state's shares are of its weight inside VASP's PAW spheres, and another division would give other shares.", "zero_of_the_shifts": "The blank only adds HfO₂ to HfO₂, which should shift nothing, yet its vacuum step lies 0.26 ± 0.05 V from that of the stack with no layer, for an unknown cause. So the zero of these shifts is unsure by about that much, and those from the blank were mostly more negative than the measured ones.", "threshold_shift_of_all_cells_V": {"mean": -0.406, "standard_error": 0.071, "cells": 128, "mean_from_the_stack_with_no_layer": -0.141}, "r2SCAN": {"vacuum_step_hafnia_less_silica_eV": -0.794, "slab_gap_eV": 3.716, "highest_filled_state_shares": {"O": 0.91, "Si": 0.0, "Hf": 0.07, "Eu": 0.02}, "lowest_empty_state_shares": {"O": 0.16, "Si": 0.01, "Hf": 0.14, "Eu": 0.69}, "threshold_shift_V": -0.589, "largest_force_left_eV_per_angstrom": 0.326, "dopants": {"Eu": {"effective_coordination_number": 5.56, "oxygen_bond_angstrom": 2.29, "share_of_its_oxygens_on_Si": 0.43, "share_of_its_oxygens_on_Hf": 0.62}}, "Si_O_Si_bridges": 41, "oxygens_on_one_Si": 14, "O_O_bonds": 0}, "structure_from_the_learned_potentials": {"cell_angstrom": [10.5, 10.5, 29.0], "elements": "O O O O O O O O Si O Si O O O Si O Si O O Si O Si O O Si Si Si O O O Si O O O Si O Si O O O Si O O O O O O O O Si Si Si Si O Si O O O O Si O O Si O Si O Si O O O Si Si Hf O O Hf Hf O O O O Hf O O O O O Hf O Hf O O O O Hf O O Hf O Hf O Hf O O O O O O Hf O O O O Hf Hf Hf O Hf O O Hf O O O Hf O Hf O O O Hf Hf O O Hf O Hf O O O Hf O Hf O O O O O Eu O Eu Eu O O O Eu Eu O Eu O Eu O Eu O", "tags": "00101010110110110010100000011110010101010110100010100010111100111010101121212222121221211112112121121212221122221211212211212212212211211112121111111111111111111111", "positions_angstrom": [[5.346, 7.885, 5.361], [6.791, 5.822, 5.762], [0.436, 1.231, 11.876], [0.037, 2.566, 6.577], [5.634, 8.812, 12.064], [3.437, 4.273, 7.996], [8.012, 4.78, 12.327], [1.665, 0.792, 5.609], [3.429, 9.291, 16.778], [8.923, 9.992, 9.931], [1.586, 2.216, 6.371], [7.255, 4.987, 9.743], [2.059, 9.85, 10.471], [2.336, 8.826, 7.107], [8.227, 0.9, 9.342], [1.522, 3.181, 9.731], [7.77, 0.373, 6.21], [4.191, 5.452, 5.737], [2.886, 6.53, 14.341], [1.474, 7.513, 7.584], [6.041, 6.296, 11.619], [8.383, 5.905, 6.031], [7.542, 0.557, 7.805], [5.347, 9.317, 7.557], [9.937, 8.491, 5.821], [5.214, 8.133, 8.672], [2.143, 9.734, 5.746], [9.465, 2.002, 9.709], [5.832, 3.652, 11.55], [3.978, 8.236, 9.701], [1.197, 10.38, 11.728], [5.153, 6.782, 7.757], [8.458, 3.424, 7.896], [4.368, 1.665, 12.263], [2.932, 2.97, 8.811], [3.756, 7.703, 16.788], [5.375, 6.476, 6.16], [8.182, 7.986, 11.572], [8.534, 5.994, 7.656], [2.379, 7.569, 11.738], [9.028, 3.075, 6.398], [8.237, 10.449, 12.487], [9.885, 4.643, 9.595], [8.937, 9.77, 5.911], [10.325, 3.666, 11.85], [9.098, 7.178, 5.284], [3.725, 9.862, 5.305], [1.899, 6.135, 6.804], [6.933, 1.196, 10.232], [8.52, 4.809, 8.767], [6.594, 7.842, 11.241], [2.922, 4.879, 6.565], [5.168, 9.394, 5.929], [10.449, 7.977, 7.276], [8.961, 9.422, 11.449], [0.84, 8.941, 5.042], [6.502, 8.073, 9.638], [2.071, 10.231, 13.154], [0.031, 9.162, 11.959], [2.306, 0.509, 14.638], [6.382, 10.398, 5.496], [2.355, 1.893, 7.757], [2.466, 8.268, 10.273], [4.073, 2.604, 9.86], [6.829, 4.853, 11.278], [8.192, 1.866, 5.702], [4.299, 3.026, 11.438], [2.261, 3.598, 5.773], [1.601, 7.425, 9.197], [8.988, 4.465, 5.547], [10.47, 3.228, 10.245], [9.385, 4.265, 13.021], [4.012, 2.383, 23.533], [2.065, 7.678, 20.282], [2.722, 4.136, 23.903], [2.64, 5.959, 16.298], [1.346, 4.135, 22.433], [0.224, 9.385, 22.136], [8.004, 5.878, 21.942], [7.998, 9.38, 21.942], [4.164, 0.772, 20.086], [4.008, 9.383, 23.534], [4.418, 6.197, 18.846], [5.477, 5.884, 22.135], [5.162, 7.633, 23.954], [9.745, 9.402, 17.838], [2.75, 9.383, 21.95], [8.623, 9.409, 16.272], [7.074, 5.784, 18.184], [2.804, 5.795, 19.857], [9.375, 4.241, 19.599], [7.968, 7.632, 23.894], [6.88, 7.661, 20.234], [1.478, 4.069, 20.209], [1.345, 7.636, 22.435], [9.374, 7.505, 19.72], [2.717, 0.633, 23.905], [3.003, 9.465, 19.924], [9.899, 5.606, 13.824], [4.014, 5.883, 23.531], [6.838, 0.712, 20.24], [6.597, 4.134, 22.428], [1.634, 0.601, 20.265], [10.409, 7.636, 23.958], [5.164, 4.134, 23.955], [2.72, 7.636, 23.906], [2.608, 9.538, 15.356], [9.685, 2.318, 17.965], [9.257, 9.383, 23.526], [2.754, 5.887, 21.95], [0.226, 2.385, 22.137], [5.473, 9.385, 22.138], [4.319, 2.236, 18.034], [9.258, 2.384, 23.526], [9.548, 6.267, 15.678], [3.074, 2.826, 16.467], [5.16, 0.634, 23.958], [2.989, 2.375, 19.86], [7.967, 0.636, 23.891], [10.407, 0.634, 23.955], [0.427, 4.069, 18.272], [3.383, 4.252, 11.93], [7.97, 4.136, 23.904], [7.183, 9.555, 18.056], [6.59, 0.635, 22.425], [8.0, 2.392, 21.943], [8.39, 9.244, 19.74], [0.229, 5.886, 22.142], [10.411, 4.132, 23.957], [1.595, 4.15, 16.191], [1.343, 0.635, 22.433], [9.258, 5.882, 23.529], [8.022, 7.505, 16.002], [1.796, 2.455, 18.134], [6.592, 7.635, 22.425], [4.165, 4.508, 16.465], [5.565, 0.514, 18.612], [4.009, 4.037, 20.09], [4.776, 9.099, 19.212], [2.752, 2.381, 21.951], [8.178, 5.931, 19.848], [5.474, 2.385, 22.137], [8.241, 2.342, 19.779], [9.348, 0.583, 19.92], [6.902, 4.051, 20.317], [3.475, 1.56, 14.956], [9.031, 3.109, 14.136], [1.666, 5.733, 18.177], [6.074, 0.46, 11.962], [0.97, 1.181, 15.215], [5.849, 7.629, 18.041], [8.345, 2.776, 16.386], [9.971, 9.236, 14.766], [6.977, 2.329, 18.106], [0.825, 7.028, 15.867], [3.842, 6.188, 12.498], [5.516, 4.234, 18.561], [8.26, 0.78, 15.581], [1.245, 8.102, 13.94], [9.455, 4.722, 16.84], [0.459, 0.561, 18.387], [4.79, 10.14, 16.837], [9.723, 0.945, 13.841], [2.369, 9.772, 17.947]]}, "structure_after_r2SCAN": {"cell_angstrom": [10.5, 10.5, 29.0], "elements": "O O O O O O O O Si O Si O O O Si O Si O O Si O Si O O Si Si Si O O O Si O O O Si O Si O O O Si O O O O O O O O Si Si Si Si O Si O O O O Si O O Si O Si O Si O O O Si Si Hf O O Hf Hf O O O O Hf O O O O O Hf O Hf O O O O Hf O O Hf O Hf O Hf O O O O O O Hf O O O O Hf Hf Hf O Hf O O Hf O O O Hf O Hf O O O Hf Hf O O Hf O Hf O O O Hf O Hf O O O O O Eu O Eu Eu O O O Eu Eu O Eu O Eu O Eu O", "tags": "00101010110110110010100000011110010101010110100010100010111100111010101121212222121221211112112121121212221122221211212211212212212211211112121111111111111111111111", "positions_angstrom": [[5.346, 7.885, 5.361], [6.791, 5.822, 5.762], [0.715, 1.184, 11.818], [0.037, 2.566, 6.577], [5.882, 8.895, 12.028], [3.437, 4.273, 7.996], [7.966, 4.388, 12.354], [1.665, 0.792, 5.609], [3.871, 8.753, 16.558], [8.993, 9.994, 9.84], [1.586, 2.216, 6.371], [7.265, 4.902, 9.766], [2.272, 9.756, 10.432], [2.336, 8.826, 7.107], [8.264, 0.904, 9.332], [1.531, 3.22, 9.672], [7.77, 0.373, 6.21], [4.191, 5.452, 5.737], [3.09, 6.128, 14.162], [1.474, 7.513, 7.584], [6.274, 6.348, 11.668], [8.383, 5.905, 6.031], [7.542, 0.557, 7.805], [5.347, 9.317, 7.557], [9.937, 8.491, 5.821], [5.214, 8.133, 8.672], [2.143, 9.734, 5.746], [9.521, 1.992, 9.665], [5.526, 3.948, 11.554], [4.038, 8.056, 9.742], [1.391, 10.294, 11.66], [5.153, 6.782, 7.757], [8.458, 3.424, 7.896], [4.466, 1.6, 12.217], [2.932, 2.97, 8.811], [4.13, 7.156, 16.562], [5.375, 6.476, 6.16], [8.36, 7.956, 11.432], [8.534, 5.994, 7.656], [2.445, 7.378, 11.685], [9.028, 3.075, 6.398], [8.538, 10.395, 12.457], [9.889, 4.656, 9.585], [8.937, 9.77, 5.911], [10.381, 3.61, 11.798], [9.098, 7.178, 5.284], [3.725, 9.862, 5.305], [1.899, 6.135, 6.804], [7.035, 1.224, 10.312], [8.52, 4.809, 8.767], [6.756, 7.869, 11.185], [2.922, 4.879, 6.565], [5.168, 9.394, 5.929], [10.449, 7.977, 7.276], [9.141, 9.387, 11.336], [0.84, 8.941, 5.042], [6.544, 8.064, 9.587], [2.154, 10.013, 13.128], [0.204, 9.097, 11.79], [2.691, 0.063, 14.604], [6.382, 10.398, 5.496], [2.355, 1.893, 7.757], [2.523, 8.15, 10.269], [4.082, 2.532, 9.814], [6.85, 4.828, 11.306], [8.192, 1.866, 5.702], [4.189, 2.917, 11.401], [2.261, 3.598, 5.773], [1.609, 7.388, 9.184], [8.988, 4.465, 5.547], [10.496, 3.229, 10.199], [9.439, 4.068, 13.015], [4.472, 1.875, 23.314], [2.472, 7.183, 20.075], [3.183, 3.628, 23.684], [2.906, 5.467, 16.07], [1.807, 3.627, 22.214], [0.684, 8.877, 21.918], [8.464, 5.37, 21.724], [8.459, 8.872, 21.723], [4.568, 0.272, 19.908], [4.469, 8.875, 23.315], [4.842, 5.722, 18.699], [5.938, 5.376, 21.917], [5.623, 7.125, 23.736], [10.053, 8.89, 17.579], [3.211, 8.875, 21.732], [8.793, 9.11, 16.151], [7.536, 5.189, 17.894], [3.22, 5.31, 19.657], [9.773, 3.746, 19.496], [8.429, 7.124, 23.676], [7.319, 7.144, 20.008], [1.879, 3.594, 20.038], [1.806, 7.128, 22.216], [9.763, 6.976, 19.403], [3.178, 0.125, 23.686], [3.406, 8.968, 19.712], [9.872, 5.422, 13.84], [4.474, 5.375, 23.312], [7.251, 0.19, 20.069], [7.058, 3.627, 22.209], [2.047, 0.1, 20.015], [10.869, 7.128, 23.74], [5.625, 3.626, 23.737], [3.181, 7.128, 23.688], [3.056, 9.041, 15.128], [10.032, 1.925, 17.791], [9.717, 8.875, 23.307], [3.214, 5.379, 21.731], [0.687, 1.877, 21.918], [5.933, 8.877, 21.919], [4.65, 1.689, 17.812], [9.719, 1.876, 23.308], [9.773, 6.027, 15.744], [3.38, 2.371, 16.277], [5.62, 0.126, 23.739], [3.372, 1.856, 19.653], [8.427, 0.128, 23.672], [10.868, 0.126, 23.736], [0.796, 3.621, 18.181], [3.076, 3.952, 11.891], [8.43, 3.628, 23.685], [7.552, 9.143, 17.93], [7.05, 0.127, 22.207], [8.461, 1.884, 21.724], [8.802, 8.73, 19.545], [0.69, 5.378, 21.923], [10.872, 3.625, 23.738], [1.943, 3.681, 15.884], [1.804, 0.127, 22.214], [9.719, 5.374, 23.31], [8.161, 7.203, 15.957], [2.166, 2.062, 17.958], [7.053, 7.127, 22.206], [4.47, 4.043, 16.29], [5.949, 0.021, 18.447], [4.368, 3.526, 19.901], [5.169, 8.61, 19.002], [3.212, 1.873, 21.732], [8.556, 5.416, 19.631], [5.935, 1.877, 21.919], [8.647, 1.808, 19.613], [9.755, 0.071, 19.664], [7.316, 3.569, 20.124], [3.905, 1.086, 14.799], [9.224, 2.849, 14.082], [2.08, 5.218, 17.983], [6.319, 0.512, 12.194], [1.454, 0.697, 15.44], [6.27, 7.124, 17.745], [8.569, 2.579, 16.333], [10.158, 8.905, 14.672], [7.314, 1.773, 18.015], [1.114, 6.624, 15.777], [3.959, 5.838, 12.264], [5.866, 3.707, 18.354], [8.558, 0.519, 15.52], [1.401, 7.731, 13.807], [9.915, 4.414, 16.778], [0.86, 0.083, 18.031], [5.263, 9.567, 16.613], [10.124, 0.698, 13.87], [2.818, 9.266, 17.715]]}, "run_times": ["melt and quench of 2 cells with the learned potential PET-MAD, 64 runs (164 atoms): 2,331 to 5,099 s each on 4 vCPUs (AMD EPYC, Intel Xeon).", "r²SCAN relaxation in VASP, 128 runs (164 atoms): 930 to 4,250 s each on 16 vCPUs (AMD EPYC, Intel Xeon).", "HSE06 single point in VASP, 4 runs (164 atoms): 1,273 to 1,551 s each on 16 vCPUs (AMD EPYC)."]}